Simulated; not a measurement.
{"series": "Guests making the same hops into vacancies of amorphous Ni₅₀Zr₅₀, in which only the guest changes", "guest": "Sb", "host": "amorphous Ni₅₀Zr₅₀", "what": "One Sb atom on a site of Ni or Zr, hopping into a vacancy of that site's element beside it. A real glass needn't diffuse by vacancies, which can close up, above all when it's warm.", "method": "Plane-wave PAW DFT in our DFT code, in neutral cells at the host's own lattice, with a Gaussian smearing of 0.1 eV and no vibrational terms. r²SCAN relaxed the atoms to about 0.025 eV/Å, and ran climbing-image elastic bands to 0.06, at the one k-point (¼, ¼, ¼) and without the program's default test that a top has only one unstable direction. Its energies are single points with a search for lower electronic states, on a shifted 2×2×2 mesh, with a smooth cutoff centred on 510 eV, and are extrapolated to no smearing. PBEsol and RPBE have the same structures, scaled to the host's volume in that functional, with no relaxation or search of their own, so a very low barrier can come out negative. They start from r²SCAN's state, or for a foreign guest from V to Ni afresh, with a moment on it.", "search": "The learned potential PET-MAD-S 1.6 tried 96 random vacancies, each with up to three of its nearest like atoms. 54 stayed open at both ends of a hop with a barrier, and each took its easiest such hop. r²SCAN ran 12 of them for the host's own atom, and these are among those that it confirmed. So they aren't a fair sample of all its sites, and probably favour that atom over a guest. A guest starts from that atom's band. The potential also relaxed three bowed paths for it, and r²SCAN ran the lowest that went another way, if that was about as low. Other neighbours' hops, and the vacancy's way back round the guest, weren't tried.", "definitions": "The substitution energy is that of exchanging a host atom for the guest, with both elements as reservoirs. It and the binding count from any lower state to which the host relaxed once its atom was put back (host_settled_by_eV). A vacancy's formation energy is against its own element too. The binding is positive where the guest makes the vacancy cheaper to form. The barrier is the path's top over its start. The activation over the host's own atom is the guest's barrier, less that atom's on the same hop and less the binding. An element's reference is its crystal, relaxed in each functional: rhombohedral Sb; face-centred cubic Ni (μB an atom: 0.7 in r²SCAN, 0.6 in PBEsol, 0.7 in RPBE); hexagonal close-packed Zr. A rate is (kT/h) exp(−barrier/kT), with that prefactor assumed, for a guest that is already at the start. It ignores the hop back, and so is no rate of diffusion. Neighbours lie within 0.45 Å of the sum of the two covalent radii. Charges and volumes are Bader's, and are null where the program warned of unstable basins at or beside the guest, and for Be, whose charges proved erratic. Moments are Hirshfeld's, and in a host that is otherwise no magnet a small one on the cell alone may be an artefact. atoms_near lists those within 3.6 Å of the guest, by their x, y and z from it in Å. band is at the one k-point, and gives each image's distance of the guest from its start in Å, and its energy in eV. Of the other bands, an unfinished one was usually stopped as too high, so its top is no saddle, and one to no well ends under 0.05 eV below its top. band's_warnings are the program's own codes. estimated_change_at_a_relaxed_volume_eV comes from the pressures and the bulk modulus, and isn't included in any value.", "lab_check": "This missed its check. In 14 cases in glasses of metals alone, changes between guests in the main method's mean activation over the host's own atom were set against those in measured activation energies of diffusion (Hahn et al., 1987; Dörner and Mehrer, 1991; Sharma et al., 1994; Faupel et al., 2003). They were off by a mean of 0.28 eV, or 99% of their measured size, and 3 of the 6 over 0.3 eV had the right sign. No barrier, binding, substitution energy or vacancy's energy was checked by itself.", "known_errors": "Sites differ, and one guest's barriers in one host scatter by a median 60% of their mean. A missed path leaves a barrier too high. Twice as many bowed paths from another seed moved 48 barriers by a mean of 0.000 eV (0.0% of their mean size). Going from the one k-point to the mesh moved 1309 barriers of voids and vacancies by a mean of 0.05 eV (5% of their mean size), and a 3×3×3 mesh then moved 16 voids' barriers by a mean of 0.02 eV (1% of their mean size). VASP's r²SCAN, on the same structures, differed from 23 barriers by a mean of 0.005 eV (0.5% of their mean size). The test of a top's order left 13 voids' barriers unchanged, 12 of them in metallic glasses. Three more, in trial cells of nitrides, gave no comparison, as the repeat found a lower start. No larger cell was tried.", "the_host": {"cells": "3 periodic cells with no surface, chosen from four or five for a low energy and no strong Bragg peak, though so small a cell can be partly ordered or demixed. Learned potentials quenched them from the melt (NEP89, under 1 GPa, at about 1, 20 and 30 K/ps). The learned PET-MAD-S 1.6 annealed each briefly and kept whichever of 380 or more local disturbances, swaps of unlike atoms among them, lowered it, and r²SCAN relaxed it to about zero stress. Such a glass can still settle further, and a deposited film can be more porous, less pure or crystalline.", "atoms_in_a_cell": {"Ni": 50, "Zr": 50}, "in_r²SCAN_without_spin": {"density_g_cm3": 7.52, "one_cell's_rough_bulk_modulus_GPa": 140, "states_at_the_Fermi_level_per_eV_and_atom": 0.84, "mean_Bader_charges_e": {"Ni": -1.28, "Zr": 1.28}}}, "over_the_hops": {"on_Ni_sites": {"substitution_energy_eV": {"count": 2, "mean": {"r²SCAN": -0.26, "PBEsol": -0.23, "RPBE": -0.05}, "r²SCAN's_range": [-0.29, -0.24], "r²SCAN's_standard_error": 0.02, "methods'_agreement_beyond_0.05_eV": {"on_each_member's_sign": {"agree": 1, "disagree": 0, "too_close_to_tell": 1}, "on_each_pair's_order": {"agree": 0, "disagree": 0, "too_close_to_tell": 1}}}, "binding_to_the_vacancy_eV": {"count": 1, "mean": {"r²SCAN": 0.03, "PBEsol": -0.12, "RPBE": -0.02}, "methods'_agreement_beyond_0.05_eV": {"on_each_member's_sign": {"agree": 0, "disagree": 0, "too_close_to_tell": 1}}}, "barrier_eV": {"count": 1, "mean": {"r²SCAN": 0.6, "PBEsol": 0.68, "RPBE": 0.59}, "methods'_agreement_beyond_0.05_eV": {"on_each_member's_sign": {"agree": 1, "disagree": 0}}}, "activation_over_the_host's_own_atom_eV": {"count": 1, "mean": {"r²SCAN": -0.03, "PBEsol": 0.2, "RPBE": 0.03}, "methods'_agreement_beyond_0.05_eV": {"on_each_member's_sign": {"agree": 0, "disagree": 0, "too_close_to_tell": 1}}}}, "on_Zr_sites": {"substitution_energy_eV": {"count": 2, "mean": {"r²SCAN": -0.71, "PBEsol": -0.69, "RPBE": -0.51}, "r²SCAN's_range": [-0.97, -0.46], "r²SCAN's_standard_error": 0.25, "methods'_agreement_beyond_0.05_eV": {"on_each_member's_sign": {"agree": 2, "disagree": 0}, "on_each_pair's_order": {"agree": 1, "disagree": 0}}}, "binding_to_the_vacancy_eV": {"count": 2, "mean": {"r²SCAN": 0.02, "PBEsol": 0.06, "RPBE": 0.08}, "r²SCAN's_range": [-0.01, 0.05], "r²SCAN's_standard_error": 0.03, "methods'_agreement_beyond_0.05_eV": {"on_each_member's_sign": {"agree": 1, "disagree": 0, "too_close_to_tell": 1}, "on_each_pair's_order": {"agree": 1, "disagree": 0}}}, "barrier_eV": {"count": 2, "mean": {"r²SCAN": 0.3, "PBEsol": 0.34, "RPBE": 0.32}, "r²SCAN's_range": [0.22, 0.37], "r²SCAN's_standard_error": 0.08, "methods'_agreement_beyond_0.05_eV": {"on_each_member's_sign": {"agree": 2, "disagree": 0}, "on_each_pair's_order": {"agree": 0, "disagree": 0, "too_close_to_tell": 1}}}, "activation_over_the_host's_own_atom_eV": {"count": 2, "mean": {"r²SCAN": 0.13, "PBEsol": 0.1, "RPBE": 0.07}, "r²SCAN's_range": [0.09, 0.17], "r²SCAN's_standard_error": 0.04, "methods'_agreement_beyond_0.05_eV": {"on_each_member's_sign": {"agree": 1, "disagree": 0, "too_close_to_tell": 1}, "on_each_pair's_order": {"agree": 0, "disagree": 1}}}}}, "hops": [{"hop": 1, "cell": 1, "between_sites_of": "Ni", "no_barrier": "The guest hardly rests at its start, as its path rises by under 0.05 eV, on the band or in the single points.", "no_binding": "The pair falls from its start with hardly any barrier, so that is no resting place.", "substitution_energy_eV": {"r²SCAN": -0.24, "PBEsol": -0.09, "RPBE": 0.01}, "barrier_of_the_host's_own_atom_eV": {"r²SCAN": 0.18, "PBEsol": 0.24, "RPBE": 0.22}, "vacancy's_formation_energy_with_no_guest_eV": {"r²SCAN": 1.71, "PBEsol": 1.78, "RPBE": 1.68}, "in_r²SCAN": {"with_no_vacancy": {"distance_from_the_site_Å": 0.2, "neighbours": {"Ni": {"count": 2, "shortest_Å": 2.52, "mean_Å": 2.59}, "Zr": {"count": 8, "shortest_Å": 2.8, "mean_Å": 3.0}}, "charge_e": -1.36, "volume_Å³": 26.9, "moment_μB": 0.0}, "at_the_start": {"neighbours": {"Ni": {"count": 1, "shortest_Å": 2.64, "mean_Å": 2.64}, "Zr": {"count": 8, "shortest_Å": 2.84, "mean_Å": 3.04}}, "charge_e": -1.46, "volume_Å³": 30.5, "moment_μB": 0.0, "atoms_near": "Ni -1.55 -1.81 1.14; Zr -1.73 -1.56 -1.62; Zr 1.07 2.66 0.36; Zr 2.73 -0.38 0.91; Zr -1.16 0.27 2.73; Zr 1.14 -2.70 -0.58; Zr -0.63 1.59 -2.48; Zr 2.18 -0.09 -2.37; Zr 0.66 -2.38 2.50"}}}, {"hop": 2, "cell": 1, "between_sites_of": "Zr", "barrier_eV": {"r²SCAN": 0.37, "PBEsol": 0.42, "RPBE": 0.34}, "end_over_start_eV": {"r²SCAN": -0.11, "PBEsol": -0.17, "RPBE": -0.12}, "substitution_energy_eV": {"r²SCAN": -0.97, "PBEsol": -0.95, "RPBE": -0.73}, "binding_to_the_vacancy_eV": {"r²SCAN": 0.05, "PBEsol": 0.13, "RPBE": 0.14}, "activation_over_the_host's_own_atom_eV": {"r²SCAN": 0.17, "PBEsol": 0.13, "RPBE": 0.02}, "barrier_of_the_host's_own_atom_eV": {"r²SCAN": 0.15, "PBEsol": 0.15, "RPBE": 0.18}, "vacancy's_formation_energy_with_no_guest_eV": {"r²SCAN": 2.95, "PBEsol": 3.17, "RPBE": 2.8}, "log10_of_the_hop's_rate_per_s": {"100 °C": {"r²SCAN": 7.8, "PBEsol": 7.2, "RPBE": 8.2, "spread": 1.0}, "400 °C": {"r²SCAN": 10.3, "PBEsol": 10.0, "RPBE": 10.6, "spread": 0.6}}, "in_r²SCAN": {"with_no_vacancy": {"distance_from_the_site_Å": 0.2, "neighbours": {"Ni": {"count": 4, "shortest_Å": 2.53, "mean_Å": 2.6}, "Zr": {"count": 8, "shortest_Å": 3.07, "mean_Å": 3.21}}, "charge_e": -0.65, "volume_Å³": 24.3, "moment_μB": 0.0}, "at_the_start": {"neighbours": {"Ni": {"count": 4, "shortest_Å": 2.53, "mean_Å": 2.6}, "Zr": {"count": 7, "shortest_Å": 3.0, "mean_Å": 3.21}}, "charge_e": -0.57, "volume_Å³": 25.8, "moment_μB": 0.0, "atoms_near": "Ni 2.24 0.45 1.07; Ni -2.54 0.10 -0.29; Ni 1.04 2.32 -0.60; Ni 0.82 -1.92 -1.72; Zr -1.75 -2.03 -1.35; Zr 2.53 0.24 -1.78; Ni -0.09 -3.05 0.58; Zr -1.65 2.64 -0.28; Zr 2.31 -2.11 0.57; Zr -1.92 -1.81 1.84; Zr 0.75 -0.19 3.28; Zr 0.92 2.78 1.92"}, "at_the_top": {"neighbours": {"Ni": {"count": 3, "shortest_Å": 2.47, "mean_Å": 2.5}, "Zr": {"count": 3, "shortest_Å": 2.94, "mean_Å": 2.98}}, "charge_e": -0.47, "volume_Å³": 28.1, "moment_μB": 0.0, "atoms_near": "Ni 1.29 2.03 0.58; Ni -2.32 -0.21 0.87; Ni 1.01 -2.26 -0.60; Zr 2.85 -0.07 -0.72; Zr -1.65 -2.48 -0.04; Zr -1.50 2.41 1.00; Ni 2.31 0.13 2.10"}, "moving_most_across_the_top": "the guest", "at_the_end": {"neighbours": {"Ni": {"count": 5, "shortest_Å": 2.55, "mean_Å": 2.81}, "Zr": {"count": 7, "shortest_Å": 3.07, "mean_Å": 3.27}}, "charge_e": -0.67, "volume_Å³": 27.3, "moment_μB": 0.0}, "jump_Å": 3.03, "neighbours_left_behind": 7, "other_atoms_that_moved_over_1_Å": [], "band": [[0.0, 0.0], [0.5, 0.13], [1.2, 0.37], [1.7, 0.21], [2.2, -0.05], [2.5, -0.13], [2.8, -0.13], [3.0, -0.15]], "moved_with_spin": false, "rise_in_the_cell's_pressure_from_start_to_top_GPa": 0.1, "estimated_change_at_a_relaxed_volume_eV": {"barrier": 0.0}}}, {"hop": 3, "cell": 2, "between_sites_of": "Zr", "barrier_eV": {"r²SCAN": 0.22, "PBEsol": 0.26, "RPBE": 0.3}, "end_over_start_eV": {"r²SCAN": -0.45, "PBEsol": -0.38, "RPBE": -0.33}, "substitution_energy_eV": {"r²SCAN": -0.46, "PBEsol": -0.44, "RPBE": -0.29}, "binding_to_the_vacancy_eV": {"r²SCAN": -0.01, "PBEsol": 0.0, "RPBE": 0.02}, "activation_over_the_host's_own_atom_eV": {"r²SCAN": 0.09, "PBEsol": 0.06, "RPBE": 0.13}, "barrier_of_the_host's_own_atom_eV": {"r²SCAN": 0.14, "PBEsol": 0.2, "RPBE": 0.16}, "vacancy's_formation_energy_with_no_guest_eV": {"r²SCAN": 1.67, "PBEsol": 1.68, "RPBE": 1.5}, "log10_of_the_hop's_rate_per_s": {"100 °C": {"r²SCAN": 9.9, "PBEsol": 9.4, "RPBE": 8.8, "spread": 1.1}, "400 °C": {"r²SCAN": 11.5, "PBEsol": 11.2, "RPBE": 10.9, "spread": 0.6}}, "in_r²SCAN": {"with_no_vacancy": {"distance_from_the_site_Å": 0.1, "neighbours": {"Ni": {"count": 6, "shortest_Å": 2.61, "mean_Å": 2.73}, "Zr": {"count": 6, "shortest_Å": 2.92, "mean_Å": 3.07}}, "charge_e": -0.72, "volume_Å³": 23.3, "moment_μB": 0.0}, "at_the_start": {"neighbours": {"Ni": {"count": 6, "shortest_Å": 2.53, "mean_Å": 2.73}, "Zr": {"count": 5, "shortest_Å": 2.92, "mean_Å": 3.05}}, "charge_e": -0.67, "volume_Å³": 24.0, "moment_μB": 0.0, "atoms_near": "Ni 0.58 -1.86 1.62; Ni 0.48 2.10 -1.48; Ni 2.49 0.78 -0.68; Ni 1.87 0.42 1.91; Ni -1.59 -2.41 -0.34; Zr 0.53 2.50 1.41; Ni 0.90 -0.08 -2.79; Zr 0.86 -2.39 -1.50; Zr -1.89 -0.14 -2.26; Zr -2.92 -0.58 1.01; Zr -2.32 2.34 -0.03; Ni -1.97 1.57 2.42"}, "at_the_top": {"neighbours": {"Ni": {"count": 4, "shortest_Å": 2.42, "mean_Å": 2.57}, "Zr": {"count": 5, "shortest_Å": 2.86, "mean_Å": 3.23}}, "charge_e": -0.48, "volume_Å³": 25.2, "moment_μB": 0.0, "atoms_near": "Ni 1.50 -1.89 0.20; Ni -1.45 1.79 0.98; Ni 2.51 0.50 0.37; Ni -1.00 -1.92 -1.74; Zr -2.77 -0.19 -0.66; Zr 1.35 2.60 -0.44; Zr -0.72 0.47 -3.24; Ni 0.29 -2.42 2.41; Zr 0.19 1.75 2.96; Zr -1.74 2.74 -1.40; Ni -2.31 0.23 2.73"}, "moving_most_across_the_top": "the guest", "at_the_end": {"neighbours": {"Ni": {"count": 4, "shortest_Å": 2.47, "mean_Å": 2.54}, "Zr": {"count": 6, "shortest_Å": 2.93, "mean_Å": 3.16}}, "charge_e": -0.62, "volume_Å³": 24.6, "moment_μB": 0.0}, "jump_Å": 2.98, "neighbours_left_behind": 8, "other_atoms_that_moved_over_1_Å": [], "band": [[0.0, 0.0], [0.2, 0.03], [0.6, 0.05], [0.8, 0.11], [1.0, 0.19], [1.4, 0.22], [1.7, 0.25], [2.1, 0.15], [2.6, -0.18], [2.8, -0.34], [3.0, -0.38]], "other_bands'_tops_eV": ["0.25"], "moved_with_spin": false, "rise_in_the_cell's_pressure_from_start_to_top_GPa": 0.24, "estimated_change_at_a_relaxed_volume_eV": {"barrier": 0.02}}}, {"hop": 4, "cell": 3, "between_sites_of": "Ni", "barrier_eV": {"r²SCAN": 0.6, "PBEsol": 0.68, "RPBE": 0.59}, "end_over_start_eV": {"r²SCAN": 0.14, "PBEsol": 0.24, "RPBE": 0.16}, "substitution_energy_eV": {"r²SCAN": -0.29, "PBEsol": -0.37, "RPBE": -0.11}, "binding_to_the_vacancy_eV": {"r²SCAN": 0.03, "PBEsol": -0.12, "RPBE": -0.02}, "activation_over_the_host's_own_atom_eV": {"r²SCAN": -0.03, "PBEsol": 0.2, "RPBE": 0.03}, "barrier_of_the_host's_own_atom_eV": {"r²SCAN": 0.6, "PBEsol": 0.59, "RPBE": 0.57}, "vacancy's_formation_energy_with_no_guest_eV": {"r²SCAN": 1.24, "PBEsol": 1.26, "RPBE": 1.25}, "log10_of_the_hop's_rate_per_s": {"100 °C": {"r²SCAN": 4.7, "PBEsol": 3.8, "RPBE": 4.9, "spread": 1.1}, "400 °C": {"r²SCAN": 8.6, "PBEsol": 8.1, "RPBE": 8.7, "spread": 0.6}}, "in_r²SCAN": {"with_no_vacancy": {"distance_from_the_site_Å": 0.4, "neighbours": {"Ni": {"count": 1, "shortest_Å": 2.63, "mean_Å": 2.63}, "Zr": {"count": 8, "shortest_Å": 2.88, "mean_Å": 2.94}}, "charge_e": -1.59, "volume_Å³": 28.2, "moment_μB": 0.0}, "at_the_start": {"neighbours": {"Ni": {"count": 1, "shortest_Å": 2.8, "mean_Å": 2.8}, "Zr": {"count": 8, "shortest_Å": 2.86, "mean_Å": 2.94}}, "charge_e": -1.65, "volume_Å³": 29.5, "moment_μB": 0.0, "atoms_near": "Ni 0.02 2.63 0.98; Zr 2.30 1.01 -1.37; Zr 0.96 -2.64 -0.67; Zr -2.67 -0.97 -0.56; Zr -1.91 1.17 1.85; Zr 1.94 0.89 1.97; Zr -0.93 2.24 -1.67; Zr -1.05 -2.08 1.87; Zr 0.03 -0.55 -3.07"}, "at_the_top": {"neighbours": {"Zr": {"count": 7, "shortest_Å": 2.81, "mean_Å": 2.97}}, "charge_e": -1.51, "volume_Å³": 31.4, "moment_μB": 0.0, "atoms_near": "Zr -0.92 -1.12 -2.40; Zr 0.59 2.65 0.77; Zr 0.30 -0.64 2.74; Zr -2.93 -0.74 0.49; Zr -0.74 -2.94 0.45; Zr 2.58 -0.13 -1.66; Zr 0.31 2.18 -2.26; Ni 2.68 0.76 1.82"}, "moving_most_across_the_top": "the guest", "at_the_end": {"neighbours": {"Ni": {"count": 2, "shortest_Å": 2.68, "mean_Å": 2.74}, "Zr": {"count": 8, "shortest_Å": 2.9, "mean_Å": 3.09}}, "charge_e": -1.4, "volume_Å³": 29.5, "moment_μB": 0.0}, "jump_Å": 3.23, "neighbours_left_behind": 5, "other_atoms_that_moved_over_1_Å": [], "band": [[0.0, 0.0], [0.1, 0.02], [0.3, 0.11], [0.9, 0.4], [1.5, 0.48], [1.9, 0.5], [2.4, 0.61], [2.9, 0.47], [3.2, 0.27], [3.2, 0.2]], "band's_warnings": ["neb_end_point"], "moved_with_spin": false, "rise_in_the_cell's_pressure_from_start_to_top_GPa": 0.41, "estimated_change_at_a_relaxed_volume_eV": {"barrier": -0.03}}}], "run_times": ["r²SCAN relaxations and elastic bands in our DFT code, for a hop into a vacancy, 3 runs (99 atoms): 35 to 52 s each on one H200.", "searches for lower electronic states, and single points in r²SCAN, PBEsol and RPBE, in our DFT code, 7 runs (99 to 100 atoms): 38 to 144 s each on one H200.", "a search for paths on the learned potential PET-MAD-S 1.6, 4 runs (99 atoms): 464 to 648 s each on 4 vCPUs (AMD EPYC).", "r²SCAN relaxations and elastic bands in our DFT code, for a hop into a vacancy, 5 runs (99 atoms): 28 to 48 s each on one H100.", "searches for lower electronic states, and single points in r²SCAN, PBEsol and RPBE, in our DFT code, 8 runs (99 to 100 atoms): 44 to 143 s each on one H100.", "r²SCAN relaxations in our DFT code, of a guest on the host's site, 4 runs (100 atoms): 187 to 567 s each on 8 vCPUs (AMD EPYC 9755).", "r²SCAN relaxation of an element's crystal in our DFT code, 3 runs (1 to 2 atoms): 7 to 18 s each on 8 vCPUs (AMD EPYC).", "PBEsol relaxation of an element's crystal in our DFT code, 3 runs (1 to 2 atoms): 7 to 12 s each on 8 vCPUs (AMD EPYC).", "RPBE relaxation of an element's crystal in our DFT code, 3 runs (1 to 2 atoms): 8 to 16 s each on 8 vCPUs (AMD EPYC)."]}